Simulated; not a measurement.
{"film": "amorphous Ga–Zn oxide (Ga:Zn = 5:1)", "defect": "one H in an oxygen vacancy", "method": "Plane-wave PAW DFT in VASP 6.6.1, with the potentials In_d, Ga_d_GW, Zn, O and H, at 450 eV, in a periodic amorphous cell of about 72 metal atoms, made self-consistent at the one k-point (¼, ¼, ¼). Each run begins with a rough one in PBEsol, which in a charged cell gives a BRMIX warning, as it starts from neutral atoms. Every run is a single point at a structure that r²SCAN relaxed in our DFT code, in a cell that a learned potential had quenched. A defect's structure is a minimum from a search about one site. It needn't be the lowest there, nor its charge the stable one. The cell has one defect for about 100 O, and a uniform background cancels any charge. Its O are matched to the perfect film's by the least movement, which also names any vacant site, and a distance from the defect is from the nearest of that site and its H. r²SCAN and LAK are meta-GGAs, and HSE06 is a screened hybrid. A shift is a core electron's binding energy, as XPS sees it, less its element's mean in the perfect cell. An initial-state shift has no hole, and is that of the depth of r²SCAN's 1s level, for the metals too. A shift with the hole comes from the cost in total energy of taking an electron from one atom's O 1s, In 3d, Ga 2p or Zn 2p shell and out of the cell, while the valence electrons relax, without spin, and the atoms and the other core electrons are held. That cost less the 1s level's depth is set against its mean over eight O, or two atoms of that metal, drawn at random from the perfect cell, and the difference is added to the initial-state shift. A defect's cell is aligned with the perfect one on the levels of the half of the atoms that lie furthest from the defect. The atoms described are any hydroxyl's O, the nearest metal to any H on metal and, where electrons are trapped, the nearby metal or pair of metals whose spheres gain most s electrons in r²SCAN. Beside an H, those must also match the metals that hold the electrons in our DFT code. If that leaves no O or no metal, the most changed one is added, which is that within 4 Å whose 1s level the defect moves most, up or down. In, Ga and Zn count as bonded to O within 2.65, 2.35 and 2.5 Å, and to H within 2.45, 2.2 and 2.25, and H to O within 1.3.", "film's_making": "The film is modelled by 8 cubic, periodic and stoichiometric cells of 174 atoms, with no surface and no hydrogen of their own. A learned potential cooled each from a melt, at 10 K/ps from 1,900 to 700 K, at no pressure. r²SCAN relaxed the cells to zero pressure, though a cube keeps a shear stress of about 1 GPa, and aged them: it put a vacancy (neutral, and +2) or a proton at each O, or a hydride beside each metal atom, relaxed, undid that and relaxed again, and kept any form that was over 0.04 eV lower with no O–O or metal–metal bond. A wider search can still find lower ones. A sputtered or ALD film isn't made so, and its structure may differ.", "known_errors": "An initial-state shift can have the wrong sign beside a defect: in our first 450 or so defects, r²SCAN's hole added 0.4 to 1.0 eV at a hydroxyl, and took 0.3 to 1.0 eV from a metal with trapped electrons, 0.2 ± 0.1 from a hydride's metal and 0.1 ± 0.2 from an O beside a vacancy. Beside a charged defect that was alone, with no free carriers, the shifts would be roughly 0.2 eV higher for each positive charge and lower for each negative one, which can be 100% of them, and that isn't added. The few drawn atoms leave the zero of the shifts with a hole unsure by about 0.04 eV, or 8% of a shift of 0.5 eV. In five defects' cells, a cutoff of 600 eV or four k-points moved r²SCAN's shifts by at most 0.01 eV, or 2% of their mean size. Between gases, such shifts were within about 5% of those of PySCF with all electrons, though each metal had only two or three gases. No larger cell was tried, and no second code has repeated a film.", "lab_check": "Against hydroxyls' measured O 1s shifts in eight crystalline hydroxides and oxyhydroxides, r²SCAN's were 14% (0.16 eV) off on average, mostly too small, which passes our bar of 25%. LAK's and HSE06's were 12% off. In amorphous InGaZnO₄, ZnGa₂O₄ and ZnAl₂O₄, seven separations of O 1s from a metal's line, less the same in that metal's own oxide, were 92% (0.23 eV) off in r²SCAN, which misses that bar, though the sources themselves scatter by 0.1 to 0.3 eV. The shifts of metal–metal bonds in GaSe and InSe had the right sign and were 33% too small, but are too few for a test. No shift at a vacancy or a hydride was checked.", "series": "XPS shifts: single H atoms in oxygen vacancies in amorphous Ga–Zn oxide (Ga:Zn = 5:1)", "cell": {"name": "cell 1, site 151", "atoms_with_no_defect": "Ga60 Zn12 O102", "side_Å": 12.77, "film's_density_g/cm³": 5.2}, "charge": "+1", "hydrogen_is": "H on metal", "metals_about_the_vacant_site_in_the_perfect_film": "Ga2Zn2", "atoms_within_4_Å_of_the_defect_or_described_below,_by_their_numbers_in_this_cell,_xyz_in_Å": "the vacant site: 0.27 0.16 -0.58; H 173: 0.00 0.00 0.00; Ga 48: -1.57 -0.08 -0.33; Zn 62: 1.55 -0.07 0.98; Zn 69: 0.27 2.39 0.02; O 88: -1.41 -0.25 -2.17; Ga 29: 0.23 -0.66 -2.84; O 154: -0.75 1.87 1.60; O 156: 1.95 1.74 0.57; O 157: -1.90 -1.90 -0.09; O 92: -0.08 2.54 -1.93; O 99: 1.83 0.25 -2.87; O 141: 2.45 -1.65 0.60; O 167: 1.07 -0.16 2.83; O 87: -2.79 1.22 -0.01; O 143: 0.81 -2.31 -2.28; Ga 39: 1.40 2.06 -2.94; Ga 3: 2.04 -2.59 -0.89; Ga 35: -0.04 1.32 3.19; Ga 54: -1.05 -3.19 1.03; O 129: 0.62 -3.60 0.40; O 121: -1.02 -2.39 2.68; Ga 57: -2.53 2.30 1.87", "atoms": [{"line": "O 1s of atom 99", "is": "the most changed O within 4 Å", "neighbours_(and_how_many_O_each_metal_has)": "Ga at 1.85 Å (4 O), Ga at 1.86 Å (4 O), Ga at 1.92 Å (4 O)", "from_the_defect_Å": 2.78, "in_the_perfect_film": "Ga at 1.84 Å (4 O), Ga at 1.86 Å (4 O), Ga at 1.94 Å (5 O)", "moved_from_there_Å": 0.06, "initial-state_shift_in_r²SCAN_eV": 0.98, "of_which_the_change_from_the_perfect_film_eV": 0.63, "shift_with_the_hole_eV": {"r²SCAN": 1.08, "LAK": 1.1, "HSE06": 1.12}}, {"line": "Ga 2p of atom 48", "is": "the nearest metal to an H on metal", "neighbours": "O at 1.82, 1.85 and 1.86 Å; H at 1.60 Å; nearest metal Zn at 3.10 Å", "from_the_defect_Å": 1.6, "in_the_perfect_film": "O at 1.83, 1.87, 1.90, 2.00 and 2.18 Å; nearest metal Zn at 2.88 Å", "moved_from_there_Å": 0.22, "initial-state_shift_in_r²SCAN_eV": 0.44, "of_which_the_change_from_the_perfect_film_eV": 0.25, "shift_with_the_hole_eV": {"r²SCAN": 0.24, "LAK": 0.22, "HSE06": 0.28}}], "other_atoms_within_4_Å": {"columns": "the atom (and its neighbours), its distance from the defect in Å, its initial-state shift in r²SCAN, and the change in that from the perfect film, in eV", "rows": ["Zn 62 (3 O and 1 H, was 4 O) 1.84 0.11 0.41", "Zn 69 (4 O, was 5 O) 2.31 -0.09 -0.04", "O 88 (Ga3, was Ga4) 2.34 0.25 0.43", "Ga 29 (4 O, was 5 O) 2.41 0.49 0.51", "O 154 (Ga2Zn, was Ga3Zn) 2.58 -0.14 -0.24", "O 156 (GaZn2, was Ga2Zn2) 2.58 -0.78 -0.24", "O 157 (Ga3) 2.69 0.41 0.41", "O 92 (Ga2Zn) 2.77 0.54 0.15", "O 141 (GaZn2, was GaZn3) 3.02 -0.42 0.03", "O 167 (Ga2Zn) 3.03 -0.57 0.32", "O 87 (Ga3) 3.05 0.21 0.43", "O 143 (Ga3) 3.05 0.79 0.31", "Ga 39 (4 O) 3.24 0.45 0.14", "Ga 3 (5 O) 3.29 0.14 0.05", "Ga 35 (4 O, was 5 O) 3.45 -0.34 0.04", "Ga 54 (4 O) 3.51 -0.18 0.20", "O 129 (Ga3) 3.68 -0.20 0.04", "O 121 (Ga2Zn) 3.73 -0.22 0.24", "Ga 57 (5 O) 3.90 -0.30 0.10"]}, "initial-state_shifts_in_r²SCAN_of_the_cell's_101_O": {"mean_change_from_the_perfect_film_of_the_12_within_4_Å_eV": 0.21, "greatest_eV": {"here": 0.98, "at_the_same_sites_in_the_perfect_film": 0.94}, "number_over_+0.8_eV": {"here": 5, "at_the_same_sites_in_the_perfect_film": 3}}, "rough_addition_to_the_shifts_beside_the_defect_if_it_were_alone,_with_no_background_or_free_carriers,_as_a_point_charge_in_the_film's_calculated_static_permittivity_eV": 0.24, "mean_seconds_for_one_hole_on_16_vCPUs,_with_the_last_two_starting_from_r²SCAN's_orbitals": {"the start in PBEsol": 258, "r²SCAN": 265, "LAK": 326, "HSE06": 2818}, "run_times": ["r²SCAN ground state, with core levels and field gradients, in VASP, 2 runs (174 atoms): 494 to 551 s each on 16 vCPUs (Intel Xeon).", "single points with a core hole in r²SCAN, then LAK, then HSE06, in VASP, 2 runs (174 atoms): 3,537 to 3,799 s each on 16 vCPUs (AMD EPYC).", "LAK ground state, with core levels and field gradients, in VASP (174 atoms): 634 s on 16 vCPUs (AMD EPYC).", "HSE06 ground state, with core levels and field gradients, in VASP (174 atoms): 3,751 s on 16 vCPUs (AMD EPYC)."]}